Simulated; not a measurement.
{"formula": "LaMg3Sb3", "space_group": "R-3", "property": "Seebeck coefficient against doping and temperature", "of": {"carriers": "electrons"}, "method": {"name": "Boltzmann equation at a constant relaxation time, on HSE06's bands with spin–orbit coupling, as our own script fitted them to its levels and r²SCAN's", "program": "The DFT code and BoltzTraP2 26.3.1", "known_error": "In our tests on 16 doped crystals with gaps under 1 eV in r²SCAN, it missed 66 measured coefficients by 20 μV/K in the median, and nine in ten by under 70."}, "notes": ["BoltzTraP2 interpolated the bands from 370 k-points that symmetry leaves distinct, and misses further points near the edges by about 2 meV.", "Each mass is that of one parabolic band with as many electrons and the same conductivity or Seebeck coefficient. Those are of the electrons alone, and count the undoped crystal's own among them.", "While one sign of carrier conducts, the coefficient depends on how the relaxation time changes with energy, and not on its length. The second set of values has scattering in proportion to the density of states, which in doped crystals missed measurements by more, nearly always falling short, and sometimes had the wrong sign.", "The highest power factor is sought among the dopings of 10¹⁷ to 10²¹ per cm³ that give the coefficient the carriers' own sign, and leave the Fermi level within 0.5 eV of the gap.", "Doping only moves the Fermi level in the static crystal's bands, which is crude at 10²¹ per cm³. Phonon drag and polarons are left out, and whether the crystal can be so doped or so heated isn't calculated.", "The remaining notes are on the crystal's structure and ground state.", "Without spin–orbit coupling, a narrow gap in r²SCAN+rVV10 of a compound of Sb, Te, Hg or Tl can be too wide as well as too narrow.", "With spin–orbit coupling a gap in r²SCAN+rVV10 is usually too narrow, so it needn't be nearer the real one than the gap without."], "caution": "Some of these results are doubtful; see the notes after them.", "values": {"net_doping_per_cm3": [1e+18, 1e+19, 1e+20, 1e+21], "seebeck_coefficient_microvolt_per_K": {"300 K": [-608, -410, -216, -50], "600 K": [-675, -477, -280, -88], "900 K": [-570, -511, -315, -122]}, "seebeck_coefficient_with_scattering_by_density_of_states_microvolt_per_K": {"300 K": [-564, -366, -177, -63], "600 K": [-652, -455, -261, -88], "900 K": [47, -479, -300, -110]}, "seebeck_coefficient_by_axis_microvolt_per_K": {"a": {"300 K": [-608, -410, -217, -50], "600 K": [-675, -477, -280, -88], "900 K": [-632, -511, -314, -121]}, "c": {"300 K": [-592, -394, -201, -48], "600 K": [-672, -476, -281, -120], "900 K": [260, -508, -346, -176]}}, "conductivity_over_relaxation_time_1e18_per_ohm_m_s": {"300 K": [0.057, 0.57, 5.5, 42], "600 K": [0.047, 0.47, 4.6, 37], "900 K": [0.048, 0.41, 4.0, 34]}, "conductivity_over_relaxation_time_by_axis_1e18_per_ohm_m_s": {"a": {"300 K": [0.083, 0.83, 8.1, 61], "600 K": [0.069, 0.69, 6.7, 55], "900 K": [0.067, 0.59, 5.8, 50]}, "c": {"300 K": [0.0045, 0.045, 0.42, 2.5], "600 K": [0.0034, 0.034, 0.33, 2.6], "900 K": [0.01, 0.032, 0.31, 2.9]}}, "undoped_seebeck_coefficient_microvolt_per_K": {"600 K": 120, "900 K": 75}, "undoped_seebeck_coefficient_with_scattering_by_density_of_states_microvolt_per_K": {"600 K": 749, "900 K": 486}, "undoped_seebeck_coefficient_by_axis_microvolt_per_K": {"a": {"600 K": -267, "900 K": -166}, "c": {"600 K": 836, "900 K": 589}}, "undoped_conductivity_over_relaxation_time_1e18_per_ohm_m_s": {"600 K": 0.00072, "900 K": 0.028}, "undoped_conductivity_over_relaxation_time_by_axis_1e18_per_ohm_m_s": {"a": {"600 K": 0.0007, "900 K": 0.029}, "c": {"600 K": 0.00075, "900 K": 0.027}}, "undoped_carriers_of_each_sign_per_cm3": {"600 K": 5900000000000000.0, "900 K": 2.7e+17}, "fermi_level_above_the_conduction_band_bottom_eV": {"300 K": [-0.12, -0.06, 0.0, 0.12], "600 K": [-0.3, -0.18, -0.05, 0.12], "900 K": [-0.49, -0.31, -0.13, 0.1]}, "conductivity_mass_in_electron_masses": {"300 K": [0.49, 0.5, 0.51, 0.68], "600 K": [0.6, 0.6, 0.61, 0.76], "900 K": [0.69, 0.69, 0.71, 0.83]}, "seebeck_mass_in_electron_masses": {"300 K": [2.4, 2.4, 2.4, 1.7], "600 K": [2.0, 2.0, 2.0, 1.6], "900 K": [1.8, 1.8, 1.8, 1.5]}, "highest_power_factor_over_relaxation_time_1e10_W_per_m_K2_s": {"300 K": 28, "600 K": 46, "900 K": 59}, "doping_at_that_power_factor_per_cm3": {"300 K": 2e+20, "600 K": 3e+20, "900 K": 5e+20}, "seebeck_coefficient_at_that_power_factor_microvolt_per_K": {"300 K": -160, "600 K": -182, "900 K": -181}, "gap_of_these_bands_eV": 0.97}, "structure": {"cell": {"a": 8.122, "c": 22.649}, "sites": [["La", "6c", 0, 0, 0.1662], ["Mg", "18f", 0.0041, 0.3263, 0.6221], ["Sb", "18f", 0.0027, 0.3416, 0.4174]], "relaxed_in": "r²SCAN+rVV10", "starting_structure": "a calculated one from the Alexandria database"}, "ground_state": {"method": "r²SCAN+rVV10", "program": "dft", "energy_above_hull_meV_per_atom": 0, "magnetic_order": "none"}, "notes_on_the_results": {"notes": ["The bands are r²SCAN's, corrected by a fit to HSE06's own levels at 34 k-points. Near the edges the fit misses a point that is left out of it by about 5 meV, on average.", "The bands have a gap of 0.97 eV, against a gap of 0.92 eV in r²SCAN with spin–orbit coupling. HSE06 was made self-consistent on a thin k-mesh, which can widen a narrow gap by about 0.05 eV. HSE06 places f bands only roughly, so these results would be unreliable if the narrow f bands of La lay near a band edge, which this calculation doesn't tell.", "Within 0.3 eV of their bottom, the conduction bands have minima at the zone-boundary point k = (0, 0.5, 1) (3 valleys) and at a point near k = (0.62, −0.27, 0.43) (6 valleys, 0.22 eV higher). Here k is in the reciprocal axes of the conventional cell. Valleys with a barrier of under 15 meV between them count as one.", "The undoped crystal's own electrons and holes change the coefficient by 10 μV/K or more up to 10¹⁸ per cm³ at 900 K, and the second set's often at heavier doping and lower temperature too. Those values hang on the gap, and on giving electrons and holes the same relaxation time.", "The undoped values hang on the gap, and the coefficient above all on the assumption that electrons and holes have the same relaxation time. At 600 K they hold only for a perfect crystal, since a real one's defects can outnumber so few carriers. At 600 K the coefficient can be tens of μV/K off, since the sums count no state over 18 kT from the Fermi level. At 300 K the gap is too wide for the sums to give them.", "The values without an axis are for grains of all orientations side by side. It can conduct under 5% as well along c as it does at best, so the coefficient there is of little use, and a few carriers of the other sign can set it."]}, "run_times": {"this_property": ["r²SCAN single point, 2 runs (14 atoms): 7 s (25 k-points) and 15 s (98 k-points) on 4 vCPUs (AMD EPYC).", "r²SCAN single point with band energies, 2 runs (14 atoms, 25 k-points): 9 s (bands at 44 k-points) and 10 s (bands at 47 k-points) on 16 vCPUs (AMD EPYC).", "r²SCAN single point with band energies, 3 runs (14 atoms, 25 k-points): from 11 s (bands at 15 k-points) to 16 s (bands at 30 k-points) on 4 vCPUs (AMD EPYC), summing to 39 s.", "r²SCAN+SOC single point with band energies, 10 runs (14 atoms, 25 k-points): from 11 s (bands at 4 k-points) to 61 s (bands at 67 k-points) on 16 vCPUs (AMD EPYC), summing to 6.0 min.", "Gaussian-process model of a hybrid's correction to the bands, 3 runs: 2 s each on 4 vCPUs (Intel Xeon), summing to 6 s.", "HSE06+SOC single point with band energies, 2 runs (14 atoms, 2×2×2 k-mesh, light settings): 2.4 min (bands at 12 k-points) and 3.4 min (bands at 18 k-points) on 32 vCPUs (AMD EPYC).", "BoltzTraP2, band interpolation and Boltzmann transport (14 atoms, 11 bands, 370 irreducible k-points): 4 s on 4 vCPUs (Intel Xeon).", "BoltzTraP2, band interpolation and search for valleys (14 atoms, 11 bands, 370 irreducible k-points): 2 s on 4 vCPUs (Intel Xeon).", "Together these used 4.9 vCPU-hours."]}}